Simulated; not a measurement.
{"subject": "A step of wet etching: the Si–As bond of SiH₂(OH)–AsH₂, attacked in water by peracetic acid with HF, as an oxidant, with 3 further water molecules", "context": "The cluster is a free molecule that stands for one site of arsenic-doped silicon, with no lattice to hold it. The etchant is met in mixtures of HF, H₂O₂ and acetic acid. Clusters and etchants are crossed systematically, so this needn't be a workable etch, and one step's rate isn't a film's etch rate.", "cluster_smiles": "O[SiH2:1][AsH2:2]", "etchant_smiles": "[OH:3][O:4]C(C)=O.F", "numbered_atoms": "1 is the centre, 2 leaves it, and 3 or an atom like it attacks, and parts from 4. Protons on N, O, S and halogens are free to move, so the names are of the starting forms.", "total_charge": 0, "method": {"search": "A learned potential (OrbMol-v2), with a correction for the solvent that we fitted to DFT, searched at random for the complexes, intermediates and saddles, with protons passing directly or by way of the other molecules. It kept only paths on which the named etchant breaks the named bond, though a water may bind the centre too, and which leave the cluster's other bonds whole. So an attack by another of the molecules, on another bond or on a capping group may be faster. Most of that search ran on a quicker network that we taught to copy the potential, which then refined the lowest. A further search sought only a 1,2-shift, in which the oxidant's O binds one end of the bond, and the other end moves on to it as the oxidant splits. All structures are closed shells, so no path by way of radicals, or of the solid's own electrons and holes, was searched.", "structures_and_vibrations": "B3LYP-D4 in PySCF, in a C-PCM continuum of water with SMD's radii (but at least 2 Å for metals), then converged the lowest candidates, followed each saddle downhill to both its ends by relaxations in short steps, and gave the vibrations, by differences of its forces. Its basis is def2-SVP on H to F, and def2-TZVP on heavier atoms without the main groups' f functions, with diffuse functions on N, chalcogens and halogens. Every structure, vibration and energy here is from DFT or beyond. ", "energies": "Final energies are single points by PySCF, in the def2-TZVPD basis with density fitting, in SMD's continuum of water at 25 °C, with SMD18's radii for Br and I and at least 2 Å for each metal. Elements past Kr have def2's scalar-relativistic core potentials, and there is no other relativity, no spin–orbit coupling and no counterpoise correction. The second continuum is C-PCM, with 1.2 times the van der Waals radii (1.32 Å for H, and at least 2.4 Å for metals) and no surface tensions. The values in a vacuum are on the same structures. There most ions with two or more negative charges don't bind their last electrons, which only the basis holds in. CCSD(T) is a composite estimate of its basis limit in a vacuum, with ωB97M-V's solvation energy added: Hartree–Fock in quadruple zeta, MP2's correlation extrapolated from triple and quadruple zeta (both by PySCF), and Psi4's DLPNO-CCSD(T) less its local MP2 in triple zeta, with its normal cut-offs, but for a tight one on pairs and looser ones on triples. The bases are jun-cc-pV(n+d)Z for H, B to F and Al to Cl, cc-pwCVnZ for the d block, and aug-cc-pwCVnZ less its highest diffuse shell for the heavier p block, with core potentials from Cu on. The d block's outer cores and the heavier p block's d shells are correlated, and other cores are frozen. On 14 small reactions of ours, the local approximation was 0.014 eV (0.6% of their mean size) from canonical CCSD(T) on average, and at most 0.04 eV (3%), and bound every complex a little too weakly.", "charges_and_bond_orders": "Charges, Wiberg's bond orders (both in intrinsic atomic orbitals) and frontier levels are ωB97M-V's in SMD. Atoms are numbered by their lines in that point's own structure, and angles are in degrees.", "free_energies": "A free energy adds to each method's energy the zero-point and thermal terms of a rigid rotor and harmonic oscillator, with Grimme's free-rotor entropy for soft modes, at 1 mol/L. Each state is the lowest arrangement that was found for it, with no symmetry number or entropy of conformers, so values are for one bond. Changes of conformer and of hydrogen bonds, the moves of protons away from an intermediate's centre or within the reactants' and products' complexes, and a metal's uptake of water are all taken to be fast.", "barriers_and_rates": "The barrier is the largest rise in free energy along the path, from the separate reactants, their complex, or any intermediate that is reached before that rise's top. B3LYP-D4, with estimated thermal terms, judges which minima off the path are so reached. But where such a minimum seemed deep enough to raise the barrier, and its way in lay within about 30 kJ/mol of that top, ωB97M-V at 25 °C settles it for all methods. Every method's barrier is along the path that is lowest by ωB97M-V, which needn't be its own lowest. Rates are Eyring's, with no tunnelling or recrossing. The continuum is that of pure water at 25 °C at every temperature, which is a rough stand-in for a hot or concentrated bath, and its own entropy is counted in the energy. Bringing molecules together costs a gas's entropy here, so a barrier from the separate reactants probably grows too fast with temperature, by roughly 15 kJ/mol in 100 K, and these rates give no reliable activation energy."}, "known_errors": "These calculations missed their check against measurements, in every method. On 31 measured rates of molecules in water, ωB97M-V's barriers are 13 kJ/mol (17%) off on average, which is over a hundredfold in rate. It orders 49 of 53 clearly different pairs of molecules' rates rightly, but its differences are about as far off as the measured ones are large. Against 19 etch rates of Si, Ge and their compounds, each taken as one site's barrier, it's 27 kJ/mol (30%) off, and orders only 16 of 21 clear pairs rightly, so it doesn't predict selectivities. Its 22 activation energies are 30 kJ/mol (51%) too low on average. No molecule tested an oxidation, fluoride's attack on Si, or any bond of Si or Ge but Si–O, and nothing tested HfO₂, ZrO₂, a low-k film or any III–V compound but AlN. In our oxidations by peroxides, ωB97M-V is on average 14 kJ/mol (about 12% of the barrier) above CCSD(T) at 100 highest saddles whose O–O is over 1.7 Å, by up to 49, but on average level with it at 292 shorter ones. So a barrier with a long O–O is probably too high, and its choice between two mechanisms with unlike O–O lengths is unreliable. The products' complex is the lowest oxidised form that was found, which may lie further steps beyond the last saddle. In our own tests, three new searches in place of the one, with an earlier and less thorough way of following them up, moved 102 barriers by 4 kJ/mol (6%) on average, 13 of them by over 10, and by at most 26. Converging and vibrating the structures again in a triple-zeta basis on every atom moved 21 smaller cases' barriers by 1.2 kJ/mol (1.4%) on average, and by at most 4. The forces leave out the grid's response. Adding it, on a finer grid, moved 34 structures' free energies by 0.3 kJ/mol on average (0.4% of a typical barrier), and by at most 3.", "separate_reactants": {"about": "The zero of every level is the cluster alone at 1 mol/L, and the etchant together with its waters at 1 mol/L, each in the continuum. That leaves out the coming together of C₂H₄O₃ and HF from a dilute bath, whose free energy is +7 kJ/mol by ωB97M-V at 1 mol/L, from three waters round each.", "cluster": {"centre": "Si2", "centre's_charge": 0.97, "centre's_neighbours": [{"atoms": "Si2–As3", "group": "AsH₂, which leaves", "length_ang": 2.373, "bond_order": 0.99, "charge": -0.09}, {"atoms": "Si2–O1", "group": "OH", "length_ang": 1.666, "bond_order": 0.74, "charge": -0.91, "hydrogen_bonds_accepted": 0, "angle_from_the_leaving_atom": 115}, {"atoms": "Si2–H5", "group": "H", "length_ang": 1.487, "bond_order": 0.89, "charge": -0.18, "angle_from_the_leaving_atom": 108}, {"atoms": "Si2–H6", "group": "H", "length_ang": 1.481, "bond_order": 0.92, "charge": -0.17, "angle_from_the_leaving_atom": 110}], "highest_filled_eV": -9.138, "lowest_empty_eV": 1.042}, "etchant_with_its_waters": {"molecules": "C₂H₄O₃ + HF + 3 H₂O", "highest_filled_eV": -11.069}}, "mechanism": "oxidation in several steps", "lowest_path_found": [{"point": "the reactants' complex", "molecules": "C₂H₄O₃ + AsSiH₅O + HF + 3 H₂O", "free_energy_at_25_C_kJ_per_mol": {"ωB97M-V": 17.0, "PBE0-D3(BJ)": 10.0, "r²SCAN-D4": 12.5, "LC-ωPBE-D3(BJ)": 13.7, "ωB97M-V in C-PCM": 23.1}, "energy_without_thermal_terms_by_ωB97M-V_kJ_per_mol": -35.9, "centre": "Si2", "centre's_charge": 0.97, "centre's_neighbours": [{"atoms": "Si2–As3", "group": "AsH₂, which leaves", "length_ang": 2.378, "bond_order": 0.96, "charge": -0.1}, {"atoms": "Si2–O1", "group": "OH", "length_ang": 1.669, "bond_order": 0.73, "charge": -0.89, "hydrogen_bonds_accepted": 1, "angle_from_the_leaving_atom": 111}, {"atoms": "Si2–H14", "group": "H", "length_ang": 1.481, "bond_order": 0.92, "charge": -0.16, "angle_from_the_leaving_atom": 114}, {"atoms": "Si2–H15", "group": "H", "length_ang": 1.486, "bond_order": 0.91, "charge": -0.17, "angle_from_the_leaving_atom": 108}]}, {"point": "saddle 1", "what": "Between the two ends of its descents, Si2–O4 forms and H22 moves from O4 to F9.", "unstable_mode_per_cm": "161i", "that_mode_mostly_changes": ["O4–H22", "Si2–O4", "F9–H22"], "free_energy_at_25_C_kJ_per_mol": {"ωB97M-V": 69.1, "PBE0-D3(BJ)": 63.8, "r²SCAN-D4": 57.0, "LC-ωPBE-D3(BJ)": 67.9, "ωB97M-V in C-PCM": 66.9}, "energy_without_thermal_terms_by_ωB97M-V_kJ_per_mol": 13.0, "centre": "Si2", "centre's_charge": 1.01, "centre's_neighbours": [{"atoms": "Si2–As3", "group": "AsH₂, which leaves", "length_ang": 2.435, "bond_order": 0.87, "charge": -0.19}, {"atoms": "Si2–O1", "group": "OH", "length_ang": 1.696, "bond_order": 0.68, "charge": -0.85, "hydrogen_bonds_accepted": 1, "angle_from_the_leaving_atom": 101}, {"atoms": "Si2–O4", "group": "OH(O)", "length_ang": 2.167, "bond_order": 0.23, "charge": -0.43, "hydrogen_bonds_accepted": 0, "angle_from_the_leaving_atom": 174}, {"atoms": "Si2–H14", "group": "H", "length_ang": 1.479, "bond_order": 0.88, "charge": -0.19, "angle_from_the_leaving_atom": 99}, {"atoms": "Si2–H15", "group": "H", "length_ang": 1.483, "bond_order": 0.87, "charge": -0.19, "angle_from_the_leaving_atom": 98}], "other_changing_bonds": [{"atoms": "O4–H22", "length_ang": 1.216, "bond_order": 0.41}, {"atoms": "F9–H22", "length_ang": 1.135, "bond_order": 0.41}]}, {"point": "intermediate 1", "what": "an adduct", "molecules": "AsSiC₂H₈O₄⁻ + HF + H₃O⁺ + 2 H₂O", "free_energy_at_25_C_kJ_per_mol": {"ωB97M-V": 66.7, "PBE0-D3(BJ)": 61.6, "r²SCAN-D4": 54.6, "LC-ωPBE-D3(BJ)": 67.6, "ωB97M-V in C-PCM": 63.1}, "energy_without_thermal_terms_by_ωB97M-V_kJ_per_mol": 7.4, "centre": "Si2", "centre's_charge": 1.05, "centre's_neighbours": [{"atoms": "Si2–As3", "group": "AsH₂, which leaves", "length_ang": 2.477, "bond_order": 0.8, "charge": -0.25}, {"atoms": "Si2–O1", "group": "OH", "length_ang": 1.706, "bond_order": 0.66, "charge": -0.85, "hydrogen_bonds_accepted": 1, "angle_from_the_leaving_atom": 98}, {"atoms": "Si2–O4", "group": "O(O)", "length_ang": 1.955, "bond_order": 0.35, "charge": -0.46, "hydrogen_bonds_accepted": 1, "angle_from_the_leaving_atom": 173}, {"atoms": "Si2–H14", "group": "H", "length_ang": 1.485, "bond_order": 0.87, "charge": -0.21, "angle_from_the_leaving_atom": 95}, {"atoms": "Si2–H15", "group": "H", "length_ang": 1.491, "bond_order": 0.85, "charge": -0.2, "angle_from_the_leaving_atom": 94}]}, {"point": "saddle 2", "what": "Between the two ends of its descents, As3–O4 forms, Si2–As3 breaks, O4–O5 breaks, H18 moves from O10 to O11 and H26 moves from O11 to O8.", "unstable_mode_per_cm": "372i", "that_mode_mostly_changes": ["O4–O5", "As3–O4"], "free_energy_at_25_C_kJ_per_mol": {"ωB97M-V": 87.8, "PBE0-D3(BJ)": 71.3, "r²SCAN-D4": 43.8, "LC-ωPBE-D3(BJ)": 98.0, "ωB97M-V in C-PCM": 87.2}, "energy_without_thermal_terms_by_ωB97M-V_kJ_per_mol": 30.0, "centre": "Si2", "centre's_charge": 1.06, "centre's_neighbours": [{"atoms": "Si2–As3", "group": "AsH₂, which leaves", "length_ang": 2.475, "bond_order": 0.77, "charge": -0.13}, {"atoms": "Si2–O1", "group": "OH", "length_ang": 1.729, "bond_order": 0.61, "charge": -0.85, "hydrogen_bonds_accepted": 1, "angle_from_the_leaving_atom": 137}, {"atoms": "Si2–O4", "group": "O(O)", "length_ang": 1.785, "bond_order": 0.48, "charge": -0.52, "hydrogen_bonds_accepted": 1, "angle_from_the_leaving_atom": 79}, {"atoms": "Si2–H14", "group": "H", "length_ang": 1.524, "bond_order": 0.8, "charge": -0.26, "angle_from_the_leaving_atom": 85}, {"atoms": "Si2–H15", "group": "H", "length_ang": 1.488, "bond_order": 0.87, "charge": -0.22, "angle_from_the_leaving_atom": 111}], "other_changing_bonds": [{"atoms": "As3–O4", "length_ang": 2.751, "bond_order": 0.13}, {"atoms": "O4–O5", "length_ang": 1.578, "bond_order": 0.81}, {"atoms": "O10–H18", "length_ang": 1.033, "bond_order": 0.64}, {"atoms": "O11–H18", "length_ang": 1.525, "bond_order": 0.2}]}, {"point": "the products' complex", "molecules": "C₂H₄O₂ + SiH₃OF + AsH₃O + 3 H₂O", "free_energy_at_25_C_kJ_per_mol": {"ωB97M-V": -385.8, "PBE0-D3(BJ)": -367.7, "r²SCAN-D4": -371.2, "LC-ωPBE-D3(BJ)": -377.4, "ωB97M-V in C-PCM": -380.5}, "energy_without_thermal_terms_by_ωB97M-V_kJ_per_mol": -446.3, "centre": "Si2", "centre's_charge": 1.44, "centre's_neighbours": [{"atoms": "Si2–As3", "group": "AsH₂(O), which leaves", "length_ang": 4.556, "bond_order": 0, "charge": 0.56}, {"atoms": "Si2–O1", "group": "OH", "length_ang": 1.627, "bond_order": 0.81, "charge": -0.91, "hydrogen_bonds_accepted": 1}, {"atoms": "Si2–F9", "group": "F", "length_ang": 1.626, "bond_order": 0.6, "charge": -0.59, "hydrogen_bonds_accepted": 0}, {"atoms": "Si2–H14", "group": "H", "length_ang": 1.476, "bond_order": 0.88, "charge": -0.2}, {"atoms": "Si2–H15", "group": "H", "length_ang": 1.473, "bond_order": 0.89, "charge": -0.19}]}], "barrier": {"at_25_C_kJ_per_mol": {"ωB97M-V": 87.8, "PBE0-D3(BJ)": 71.3, "r²SCAN-D4": 57.0, "LC-ωPBE-D3(BJ)": 98.0, "ωB97M-V in C-PCM": 87.2}, "range_over_the_methods_kJ_per_mol": 41.0, "that_range_as_percent_of_ωB97M-V's_barrier": 47, "by_ωB97M-V_it_runs": "from the separate reactants to saddle 2", "its_parts_by_ωB97M-V_kJ_per_mol": {"energy_in_a_vacuum": 12.6, "the_continuum": 17.4, "zero_point_energy": 2.6, "thermal_enthalpy": -2.9, "minus_T_times_entropy": 58.1}, "the_same_rise_by_the_structures'_B3LYP-D4_kJ_per_mol": 69.9}, "rates": [{"celsius": 25, "barrier_by_ωB97M-V_kJ_per_mol": 87.8, "log10_of_the_rate_per_second_with_1_mol_per_L_of_etchant_with_its_parts_together": {"ωB97M-V": -2.6, "PBE0-D3(BJ)": 0.3, "r²SCAN-D4": 2.8, "LC-ωPBE-D3(BJ)": -4.4, "ωB97M-V in C-PCM": -2.5}}, {"celsius": 80, "barrier_by_ωB97M-V_kJ_per_mol": 98.8, "log10_of_the_rate_per_second_with_1_mol_per_L_of_etchant_with_its_parts_together": {"ωB97M-V": -1.7, "PBE0-D3(BJ)": 0.7, "r²SCAN-D4": 2.8, "LC-ωPBE-D3(BJ)": -3.3, "ωB97M-V in C-PCM": -1.7}}], "another_path": {"mechanism": "oxidation in several steps", "points": ["the reactants' complex", {"point": "saddle 3", "what": "Between the two ends of its descents, As3–O4 forms and O4–O5 breaks.", "unstable_mode_per_cm": "511i", "that_mode_mostly_changes": ["O4–O5", "As3–O4"], "free_energy_at_25_C_kJ_per_mol": {"ωB97M-V": 90.3, "PBE0-D3(BJ)": 66.2, "r²SCAN-D4": 41.7, "LC-ωPBE-D3(BJ)": 103.6, "ωB97M-V in C-PCM": 89.7}, "energy_without_thermal_terms_by_ωB97M-V_kJ_per_mol": 40.7, "centre": "Si2", "centre's_charge": 0.98, "centre's_neighbours": [{"atoms": "Si2–As3", "group": "AsH₂(O), which leaves", "length_ang": 2.376, "bond_order": 0.93, "charge": 0.04}, {"atoms": "Si2–O1", "group": "OH", "length_ang": 1.657, "bond_order": 0.75, "charge": -0.9, "hydrogen_bonds_accepted": 1, "angle_from_the_leaving_atom": 108}, {"atoms": "Si2–H14", "group": "H", "length_ang": 1.48, "bond_order": 0.92, "charge": -0.15, "angle_from_the_leaving_atom": 113}, {"atoms": "Si2–H15", "group": "H", "length_ang": 1.484, "bond_order": 0.9, "charge": -0.17, "angle_from_the_leaving_atom": 107}], "other_changing_bonds": [{"atoms": "As3–O4", "length_ang": 2.477, "bond_order": 0.24}, {"atoms": "O4–O5", "length_ang": 1.673, "bond_order": 0.73}]}, {"point": "intermediate 2", "what": "an intermediate with the bond whole, after the oxidant has split", "molecules": "AsSiH₆O₂⁺ + C₂H₄O₂ + F⁻ + 3 H₂O", "free_energy_at_25_C_kJ_per_mol": {"ωB97M-V": -244.4, "PBE0-D3(BJ)": -244.5, "r²SCAN-D4": -239.3, "LC-ωPBE-D3(BJ)": -261.2, "ωB97M-V in C-PCM": -209.5}, "energy_without_thermal_terms_by_ωB97M-V_kJ_per_mol": -307.1, "centre": "Si2", "centre's_charge": 1.04, "centre's_neighbours": [{"atoms": "Si2–As3", "group": "AsH₂(O), which leaves", "length_ang": 2.44, "bond_order": 0.76, "charge": 0.9}, {"atoms": "Si2–O1", "group": "OH", "length_ang": 1.625, "bond_order": 0.83, "charge": -0.92, "hydrogen_bonds_accepted": 0, "angle_from_the_leaving_atom": 107}, {"atoms": "Si2–H14", "group": "H", "length_ang": 1.47, "bond_order": 0.93, "charge": -0.13, "angle_from_the_leaving_atom": 105}, {"atoms": "Si2–H15", "group": "H", "length_ang": 1.471, "bond_order": 0.9, "charge": -0.15, "angle_from_the_leaving_atom": 104}]}, {"point": "held point 1", "what": "No lower saddle was found for this part, in which Si2–O10 forms, Si2–As3 breaks, H22 moves from O11 to F9, H23 moves from O10 to O12 and H28 moves from O12 to O8. In its place this is the structure relaxed with Si2–O10 held apart, from which DFT falls to the bonded side when it's let go.", "force_left_on_that_bond_eV_per_ang": 0.07, "free_energy_at_25_C_kJ_per_mol": {"ωB97M-V": -218.1, "PBE0-D3(BJ)": -227.2, "r²SCAN-D4": -223.4, "LC-ωPBE-D3(BJ)": -238.3, "ωB97M-V in C-PCM": -189.6}, "energy_without_thermal_terms_by_ωB97M-V_kJ_per_mol": -269.3, "centre": "Si2", "centre's_charge": 1.05, "centre's_neighbours": [{"atoms": "Si2–As3", "group": "AsH₂(O), which leaves", "length_ang": 2.434, "bond_order": 0.76, "charge": 0.92}, {"atoms": "Si2–O1", "group": "OH", "length_ang": 1.621, "bond_order": 0.83, "charge": -0.92, "hydrogen_bonds_accepted": 1, "angle_from_the_leaving_atom": 107}, {"atoms": "Si2–O10", "group": "OH₂", "length_ang": 3.368, "bond_order": 0, "charge": -0.84, "hydrogen_bonds_accepted": 0, "angle_from_the_leaving_atom": 171}, {"atoms": "Si2–H14", "group": "H", "length_ang": 1.474, "bond_order": 0.91, "charge": -0.14, "angle_from_the_leaving_atom": 103}, {"atoms": "Si2–H15", "group": "H", "length_ang": 1.474, "bond_order": 0.91, "charge": -0.14, "angle_from_the_leaving_atom": 102}]}, "the products' complex"], "barrier_at_25_C_kJ_per_mol": {"ωB97M-V": 90.3, "PBE0-D3(BJ)": 66.2, "r²SCAN-D4": 41.7, "LC-ωPBE-D3(BJ)": 103.6, "ωB97M-V in C-PCM": 89.7}}, "net_reaction": {"about": "That bond's reaction with the neutral reagent, between separate molecules in the continuum with no explicit water, each at 1 mol/L but for water, which is pure. The path's own products may differ from these, as by taking up water. Against eight measured equilibria, ωB97M-V's net reactions are 28 kJ/mol (109%) too favourable for the four in which HF replaces a borate's OH, and 6 (47%) off on average for the rest.", "smiles": "CC(=O)OO + O[SiH2][AsH2] >> CC(=O)O + O[SiH2]O[AsH2]", "free_energy_at_25_C_kJ_per_mol": {"ωB97M-V": -391.7, "PBE0-D3(BJ)": -367.6, "r²SCAN-D4": -368.8, "LC-ωPBE-D3(BJ)": -383.8, "CCSD(T)": -393.3, "ωB97M-V in C-PCM": -382.7}, "energy_without_thermal_terms_by_ωB97M-V_kJ_per_mol": -398.3}, "other_saddles_or_held_points": {"about": "These are the structures' own B3LYP-D4 energies, with no thermal terms, above the reactants' complex. None is on the paths above.", "list": [{"between": ["intermediate 2", "an intermediate with the bond whole, after the oxidant has split"], "is_a_saddle": true, "energy_kJ_per_mol": -251.3, "changing_bonds_ang": ["O–H 1.26", "O–H 1.17"]}, {"between": ["the products' complex", "an intermediate with the bond whole, after the oxidant has split"], "is_a_saddle": true, "energy_kJ_per_mol": -237.6, "changing_bonds_ang": ["Si–As 2.42", "Si–F 2.81", "F–H 1.25", "O–H 1.12"]}]}, "starts_in_the_search": 10826, "series": ["SiH₂(OH) bound to a dopant, in which what changes is the group that leaves", "SiH₂(OH)–AsH₂ with each etchant"], "structures_ang": {"the separate cluster": ["O -0.643 0.157 1.534", "Si -0.761 0.339 -0.118", "As 1.219 -0.132 -1.340", "H -0.331 -0.695 1.877", "H -1.839 -0.531 -0.658", "H -1.136 1.759 -0.305", "H 2.106 0.590 -0.330", "H 1.386 -1.488 -0.660"], "the reactants' complex": ["O 0.976 -2.126 1.443", "Si 0.104 -1.463 2.703", "As -1.430 0.162 1.890", "O 2.568 -0.741 -0.148", "O 2.454 0.577 0.392", "C 1.498 1.318 -0.201", "C 1.513 2.722 0.311", "O 0.750 0.881 -1.057", "F -0.344 -3.236 -0.505", "O -0.039 -1.540 -2.109", "O -2.385 -0.537 -2.848", "O -1.921 1.731 -1.376", "H -2.311 0.331 -2.375", "H 1.123 -0.909 3.623", "H -0.670 -2.530 3.389", "H -0.448 1.312 2.062", "H -2.026 0.347 3.284", "H 2.000 -1.275 0.490", "H 0.479 3.083 0.384", "H 2.049 3.340 -0.429", "H 2.023 2.797 1.278", "H -0.215 -2.441 -1.262", "H -0.926 -1.202 -2.437", "H 0.387 -0.763 -1.675", "H 0.462 -2.615 0.744", "H -2.442 -0.312 -3.790", "H -2.271 1.511 -0.497", "H -0.958 1.577 -1.284"], "saddle 1": ["O 1.337 -1.269 0.410", "Si 2.220 0.179 0.440", "As 4.507 -0.648 0.315", "O 0.270 1.090 0.692", "O -0.628 0.762 -0.379", "C -0.978 1.800 -1.160", "C -0.478 3.166 -0.831", "O -1.703 1.514 -2.103", "F -1.012 0.609 2.602", "O -2.126 -1.254 -2.241", "O -1.041 -2.195 -0.111", "O -2.484 -1.429 1.835", "H 1.905 -2.054 0.359", "H 2.186 0.970 -0.809", "H 2.317 0.893 1.736", "H 4.342 -1.705 1.405", "H 4.247 -1.641 -0.815", "H -0.135 -1.772 0.050", "H -0.772 3.434 0.194", "H 0.622 3.177 -0.868", "H -0.891 3.880 -1.552", "H -0.384 0.839 1.685", "H -2.544 -2.087 2.545", "H -1.720 -1.591 -3.055", "H -1.648 -1.915 0.682", "H -1.995 -0.277 -2.264", "H -1.969 -0.668 2.212", "H -1.443 -1.809 -0.974"], "intermediate 1": ["O 1.369 -1.276 0.363", "Si 2.162 0.233 0.399", "As 4.488 -0.616 0.337", "O 0.396 1.042 0.624", "O -0.501 0.712 -0.456", "C -0.915 1.765 -1.186", "C -0.459 3.135 -0.816", "O -1.658 1.485 -2.116", "F -0.954 0.703 2.586", "O -1.924 -1.304 -2.339", "O -0.986 -2.221 -0.128", "O -2.481 -1.392 1.778", "H 1.984 -2.022 0.284", "H 2.254 0.968 -0.888", "H 2.346 0.950 1.693", "H 4.339 -1.642 1.461", "H 4.280 -1.660 -0.760", "H -0.070 -1.803 0.037", "H -0.745 3.357 0.222", "H 0.639 3.188 -0.870", "H -0.911 3.859 -1.503", "H -0.360 0.848 1.757", "H -2.581 -2.042 2.491", "H -2.854 -1.547 -2.471", "H -1.598 -1.915 0.640", "H -1.909 -0.318 -2.306", "H -1.986 -0.639 2.173", "H -1.366 -1.846 -1.006"], "saddle 2": ["O 1.123 -1.705 -0.925", "Si 0.651 -2.156 0.677", "As 1.411 -1.673 2.982", "O -0.059 -0.541 0.950", "O -0.996 -0.074 -0.231", "C -2.048 0.620 0.173", "C -2.280 0.842 1.633", "O -2.781 1.054 -0.719", "F 1.806 2.248 -1.243", "O 0.880 0.227 -2.546", "O -1.535 0.772 -3.185", "O 1.414 1.669 1.019", "H 1.715 -2.350 -1.341", "H 1.667 -3.292 0.713", "H -0.627 -2.918 0.686", "H 0.989 -0.250 3.322", "H 2.805 -1.258 2.518", "H -0.104 0.416 -2.796", "H -2.322 -0.123 2.157", "H -3.214 1.398 1.771", "H -1.437 1.406 2.058", "H 1.649 1.992 -0.211", "H 0.924 -0.552 -1.864", "H 1.241 1.040 -2.083", "H -1.954 0.061 -3.696", "H -2.059 0.843 -2.349", "H 2.244 1.492 1.490", "H 0.898 0.811 1.041"], "the products' complex": ["O -0.241 0.009 2.296", "Si -1.482 -0.977 1.930", "As -1.778 2.511 -0.987", "O -0.093 2.890 -0.308", "O 1.121 -2.397 -0.382", "C 0.461 -2.133 -1.385", "C -0.428 -3.129 -2.070", "O 0.454 -0.944 -1.958", "F -1.857 -0.850 0.353", "O 1.756 1.100 -0.909", "O -0.365 2.756 2.408", "O 2.113 -0.470 1.298", "H -0.317 1.773 2.462", "H -1.150 -2.400 2.136", "H -2.665 -0.518 2.679", "H -1.713 3.576 -2.083", "H -1.297 1.421 -1.943", "H 0.695 -0.183 1.945", "H -0.284 -4.130 -1.645", "H -0.225 -3.137 -3.151", "H -1.476 -2.817 -1.934", "H 1.011 -0.242 -1.491", "H 2.411 1.503 -1.499", "H 1.074 1.810 -0.712", "H 0.399 3.076 2.911", "H -0.169 2.905 0.680", "H 1.878 -1.247 0.737", "H 2.167 0.243 0.623"], "saddle 3": ["O 1.622 -0.821 -2.161", "Si 0.951 -2.313 -1.897", "As 0.438 -2.491 0.416", "O -1.188 -0.804 1.221", "O -2.317 0.314 1.742", "C -2.802 1.020 0.750", "C -3.951 1.900 1.183", "O -2.403 0.978 -0.413", "F 0.769 0.418 2.580", "O 3.678 -0.237 -0.359", "O 1.905 1.441 0.775", "O 0.167 1.269 -1.298", "H 1.065 -0.033 -1.910", "H 1.954 -3.304 -2.349", "H -0.322 -2.480 -2.642", "H -0.231 -3.853 0.388", "H 1.789 -2.956 0.934", "H -0.445 -0.408 1.755", "H -4.881 1.442 0.809", "H -4.013 1.996 2.274", "H -3.839 2.887 0.713", "H 1.308 0.880 1.768", "H 3.082 -0.466 -1.108", "H 4.447 0.191 -0.765", "H 1.251 1.473 0.028", "H 2.632 0.849 0.435", "H -0.747 1.082 -0.971", "H 0.083 2.025 -1.899"], "intermediate 2": ["O -2.757 1.225 0.399", "Si -1.476 0.728 -0.469", "As -0.949 -1.527 0.301", "O 0.218 0.655 3.151", "O 1.881 -2.183 -2.527", "C 1.118 -1.241 -2.717", "C 0.142 -1.171 -3.857", "O 1.059 -0.197 -1.904", "F 2.388 -0.385 0.181", "O 0.479 -1.561 1.346", "O 2.125 1.858 1.540", "O -2.251 1.717 2.920", "H -2.609 1.457 1.372", "H -1.859 0.568 -1.880", "H -0.248 1.492 -0.204", "H -1.988 -2.099 1.211", "H -0.713 -2.549 -0.769", "H -2.195 2.664 3.125", "H -0.863 -1.391 -3.462", "H 0.394 -1.909 -4.628", "H 0.114 -0.158 -4.283", "H 1.678 -0.300 -1.087", "H 1.273 -1.122 0.883", "H 2.292 1.038 1.005", "H 2.965 2.048 1.984", "H 0.891 1.178 2.652", "H 0.215 -0.201 2.675", "H -1.326 1.364 3.042"], "held point 1": ["O 1.328 -0.218 0.014", "Si 1.572 -0.855 -1.456", "As 1.778 1.017 -2.999", "O 0.391 2.101 -2.874", "O -1.151 1.689 1.851", "C -1.608 0.533 1.640", "C -2.978 0.167 2.162", "O -0.972 -0.371 1.004", "F 0.747 3.749 -0.951", "O 1.145 -3.715 0.270", "O 1.127 2.352 0.904", "O -1.508 -2.975 0.610", "H 0.374 -0.242 0.435", "H 0.425 -1.600 -2.007", "H 2.878 -1.524 -1.594", "H 1.751 0.627 -4.443", "H 2.999 1.867 -2.806", "H 0.524 2.755 -2.118", "H -3.467 1.018 2.651", "H -3.602 -0.197 1.331", "H -2.878 -0.663 2.880", "H 0.943 3.044 0.008", "H 0.202 -3.464 0.421", "H 1.624 -3.315 1.010", "H 0.208 2.089 1.297", "H 1.470 1.500 0.543", "H -1.905 -3.362 1.404", "H -1.417 -2.007 0.810"]}, "run_times": ["search by a learned potential (OrbMol-v2) plus a model of solvation, 3 runs (28 atoms): 327 to 796 s each on 32 vCPUs (AMD EPYC).", "convergence of saddles, with the descents to their ends, by B3LYP-D4 in C-PCM water, in PySCF, 12 runs (28 atoms): 457 to 2,080 s each on 8 vCPUs (AMD EPYC, Intel Xeon).", "relaxation of the lowest candidates by B3LYP-D4 in C-PCM water, in PySCF, 6 runs (28 atoms): 373 to 804 s each on 8 vCPUs (AMD EPYC, Intel Xeon).", "vibrations by B3LYP-D4 in C-PCM water, in PySCF, 9 runs (28 atoms): 451 to 1,942 s each on 32 vCPUs (AMD EPYC, Intel Xeon).", "def2-TZVPD single points in PySCF, in four functionals in SMD water, and in ωB97M-V also in C-PCM and a vacuum, 12 runs (28 atoms): 568 to 1,261 s each on 8 vCPUs (AMD EPYC, Intel Xeon).", "search by a learned potential (OrbMol-v2) plus a model of solvation, 3 runs (20 to 28 atoms): 445 to 1,114 s each on 16 vCPUs (AMD EPYC).", "search by a learned potential (OrbMol-v2) plus a model of solvation, 4 runs (8 to 9 atoms): 22 to 279 s each on 4 vCPUs (AMD EPYC).", "relaxation of the lowest candidates by B3LYP-D4 in C-PCM water, in PySCF, 6 runs (8 to 20 atoms): 30 to 468 s each on 4 vCPUs (AMD EPYC, Intel Xeon).", "vibrations by B3LYP-D4 in C-PCM water, in PySCF, 4 runs (8 to 9 atoms): 50 to 95 s each on 4 vCPUs (AMD EPYC, Intel Xeon).", "vibrations by B3LYP-D4 in C-PCM water, in PySCF, 2 runs (20 atoms): 291 to 301 s each on 16 vCPUs (AMD EPYC).", "def2-TZVPD single points in PySCF, in four functionals in SMD water, and in ωB97M-V also in C-PCM and a vacuum, 6 runs (8 to 20 atoms): 44 to 441 s each on 4 vCPUs (AMD EPYC)."]}